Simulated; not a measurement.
{"formula": "La2(CN2)NI", "space_group": "Cmmm", "property": "refractive index and optical absorption", "method": {"name": "r²SCAN by independent particles, moved to HSE06's gap, without excitons, local fields, phonons or spin–orbit coupling", "program": "dft", "known_error": "In our tests on 54 crystals with direct gaps over 1.2 eV, it missed the refractive index measured below the gap by 3% on average, while Abbe numbers were about a quarter too high, and absorption near the edge was often only half the measured."}, "notes": ["The onsets share the error of HSE06's gap. In our tests on 150 semiconductors to which it gave 1 to 4 eV, HSE06 missed the measured gap by 0.3 eV on average, and was up to about 1 eV too narrow in ionic ones.", "Coordinates of k are in the reciprocal axes of the conventional cell.", "The remaining notes are on the crystal's structure and ground state.", "The gap in r²SCAN is typically 20 to 30% too narrow, by our tests."], "caution": "Some of these results are doubtful; see the notes after them.", "values": {"refractive_index_at_long_wavelengths": 2.28, "electronic_permittivity": 5.18, "refractive_index_at_589_nm": 2.37, "refractive_index_at_589_nm_by_polarisation": {"along a": 2.34, "along b": 2.46, "along c": 2.32}, "birefringence_at_long_wavelengths": 0.136, "birefringence_at_589_nm": 0.141, "abbe_number": null, "onset_of_direct_absorption_at_1_per_μm_eV": 3.26, "onset_above_band_gap_eV": 0.76, "onset_of_direct_absorption_at_10_per_μm_eV": 4.02, "direct_absorption_at_589_nm_per_μm": 0, "efficiency_of_an_ideal_solar_cell_0.5_μm_thick_by_direct_absorption_percent": 1.8}, "structure": {"cell": {"a": 9.835, "b": 13.999, "c": 4.022}, "sites": [["La", "4g", 0.2233, 0, 0], ["La", "4j", 0, 0.3662, 0.5], ["C", "4e", 0.25, 0.25, 0], ["N", "4h", 0.3494, 0, 0.5], ["N", "8p", 0.1756, 0.3209, 0], ["I", "4j", 0, 0.1293, 0.5]], "relaxed_in": "r²SCAN", "starting_structure": "a calculated one, made by putting other elements into a structure from the Materials Project or the Crystallography Open Database and relaxing it with the learned potential PET-OMat"}, "ground_state": {"method": "r²SCAN", "program": "dft", "energy_above_hull_meV_per_atom": 0, "magnetic_order": "none"}, "notes_on_the_results": {"notes": ["Every transition is moved up by 0.66 eV, which makes the least direct gap 3.12 eV, as in HSE06. The band gap in HSE06 is 2.50 eV, and without phonons nothing is absorbed between the two.", "The transition across r²SCAN's least direct gap, at a point near k = (0, 0, 0.39), is forbidden or nearly so: its Kane energy 2|p|²/m is under 0.01 eV. The first transition at that point whose mean Kane energy is 1 eV or more lies 2.06 eV higher.", "Some polarisation reaches 1 per μm at 3.22 eV, and at 3.53 eV all of them do, a spread of 0.32 eV. By axis, it is first reached at 3.51 eV along a, 3.22 eV along b and 3.53 eV along c.", "Up to 10 eV, the mean ε₂, smoothed by 0.1 eV, has a peak of 7.6 at 6.1 eV.", "The mean index rises by 0.0815 from 656 to 486 nm, for an Abbe number of 16.9, which doesn't count, since with phonons the crystal would absorb some of that light across its indirect gap.", "Sunlight (AM1.5G) offers 6.2 mA/cm² above the band gap of 2.50 eV, of which a film 500 nm thick on a mirror, with no reflection at its front, absorbs 0.9 by direct transitions. With only the radiative loss of a perfect absorber with that gap, a film's efficiency would be 1.8%. With so indirect a gap a real film also absorbs with a phonon's help, as silicon does, and could be far more efficient.", "Local fields, which are strong in a molecule or a molecular ion, would lower the index most along its bonds, and can halve the birefringence. If p, d or f levels of I form a band edge, spin–orbit coupling mixes them, which can brighten a weak or forbidden transition, though not one that parity forbids, and can shrink the spread between polarisations. r²SCAN misplaces the f levels of La, so the transitions from or to them are unreliable."]}, "run_times": {"this_property": ["HSE06 single point with band energies (14 atoms, 54 k-points, bands at 6 k-points): 13 s on 16 vCPUs (AMD EPYC).", "r²SCAN single point with independent-particle optics (14 atoms, 72 k-points, 36-point k-mesh for the optics, 160 bands, k·p interpolation between the k-points): 2.8 min on 4 vCPUs (Intel Xeon).", "r²SCAN single point with independent-particle optics (14 atoms, 72 k-points, 1 k-point for the optics, 71 empty bands): 35 s on 4 vCPUs (Intel Xeon).", "Together these used 17 vCPU-minutes."]}}